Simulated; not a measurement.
{"material": "amorphous SiO₂/largely crystalline HfO₂ with an oxide layer of 75% P and 25% Y", "family": "dipole layers between amorphous silica and largely crystalline hafnia", "design": {"dopant": "P", "codopant": "Y", "share": 25}, "added_cations_1e14_per_cm2": {"P": 5.44, "Y": 1.81}, "method": "Learned potentials made this structure. NEP89 quenched the two films, and PET-MAD relaxed them, and then, with every mass set to 25 u, melted the middle of the stack at 5000 K, held it at 3200 K for 4.5 ps, cooled it to 1400 K in 9 ps and then to 100 K, and relaxed it. r²SCAN at 500 eV (PAW, Γ point, dipole correction) then relaxed it for up to 12 steps, towards 0.12 eV/Å. Atoms tagged 0 stayed where the potentials put them, and those tagged 2 moved as one body. The undoped stacks' and crystalline oxides' values were calculated beforehand in the DFT code, with the same PAW files. A threshold shift is the vacuum step of a blank, which is the same stack with a layer of HfO₂, less this stack's. Each film's order is measured by the strongest Bragg peak of its outermost 12 cations, which is 1 in a perfect crystal. With only that many atoms, even a glass has a sizeable peak by chance. They are mostly atoms that are held during the melt, so either film can be less ordered nearer the layer. A cell counts only if a chain of bonds to oxygen joins the silica to the hafnia. By our own rule, a bond is within 1.25 times the sum of two covalent radii, or 3.1 Å for Ag, Cd, Hg, Tl, Pb, Bi and Po. This test wasn't applied to the blank's cells, or to those of the check against measurements. In trials with P alone, no chain of bonds joined the silica to the hafnia in 3 of 16 cells. The shift of such a cell is that of two separate faces with the oxide between them, and not of a bonded gate stack.", "check_against_measurements": "This method missed its check: for six elements, differences between mean shifts were 0.32 V off, where 0.25 was allowed and predicting no change gives 0.44. That supports a large change's direction, and not its size. The other quantities are unchecked. No measured shift was compared for P. Measured with Y alone, in other stacks: −0.14 V for 0.1 nm of its oxide, and −0.22 V for 0.7 nm (Zheng et al., IEEE Transactions on Electron Devices, 2022).", "limits": "There is no silicon channel, gate metal or fixed charge, and the layer was put at the interface by hand. The potentials have no explicit long-range electrostatics. PET-MAD's energies favour large dipoles more than r²SCAN's do, so it probably exaggerates differences between layers. The slab's free faces can set its gap. The melt's height is fixed by an assumed volume for each oxide, which the added thickness mostly repeats.", "zero_of_the_shifts": "The blank only adds HfO₂ to HfO₂, which should shift nothing, yet its vacuum step lies 0.26 ± 0.05 V from that of the stack with no layer, for an unknown cause. So the zero of these shifts is unsure by about that much, and those from the blank were mostly more negative than the measured ones.", "threshold_shift_of_all_cells_V": {"mean": -0.42, "standard_error": 0.111, "cells": 114, "mean_from_the_stack_with_no_layer": -0.139}, "r2SCAN": {"vacuum_step_hafnia_less_silica_eV": -0.258, "slab_gap_eV": 3.918, "highest_filled_state_shares": {"O": 0.96, "Si": 0.0, "Hf": 0.04, "Y": 0.0, "P": 0.0}, "lowest_empty_state_shares": {"O": 0.41, "Si": 0.0, "Hf": 0.57, "Y": 0.02, "P": 0.01}, "threshold_shift_V": -1.583, "largest_force_left_eV_per_angstrom": 0.055, "dopants": {"P": {"effective_coordination_number": 3.93, "oxygen_bond_angstrom": 1.538, "share_of_its_oxygens_on_Si": 0.22, "share_of_its_oxygens_on_Hf": 0.61}, "Y": {"effective_coordination_number": 4.86, "oxygen_bond_angstrom": 2.211, "share_of_its_oxygens_on_Si": 0.4, "share_of_its_oxygens_on_Hf": 0.4}}, "strongest_Bragg_peak_of_the_outermost": {"Hf": 1.0, "Si": 0.47}, "fewest_bonds_to_cut_to_part_the_films": 4, "Si_O_Si_bridges": 43, "oxygens_on_one_Si": 10, "O_O_bonds": 0}, "structure_from_the_learned_potentials": {"cell_angstrom": [10.5, 10.5, 30.0], "elements": "O Si O Si O O Si Si O Si O Si O O O O Si O O O O Si Si O O O Si O O O O O Si O O O O Si O O O O Si O O Si Si Si O O O Si O O Si O O O O O O Si Si O O O O O Si Si Si Si O Hf O O Hf O O O Hf Hf O O O Hf O Hf O Hf O O Hf O O O O Hf O O O O O Hf Hf O O Hf Hf O O Hf Hf O Hf O O Hf O O O O O O O O Hf O Hf O Hf O O O O O O Hf O O O Hf Hf Hf O O O Y P O O O O O O P P O O P Y O O O O O O P P O", "tags": "00111000011111000101011110011001010101110110101111110011011000000000001111222222211212111121222212111111212122222222212111122221112212121111211111111111111111111111111111", "positions_angstrom": [[10.264, 2.8, 5.334], [2.263, 7.018, 6.878], [3.292, 5.217, 13.096], [8.073, 3.957, 12.654], [4.192, 7.867, 10.313], [3.798, 2.827, 8.123], [10.419, 5.594, 7.374], [8.931, 3.667, 5.842], [3.517, 6.931, 5.875], [3.0, 6.272, 14.324], [7.857, 0.886, 9.435], [4.144, 2.487, 9.71], [7.404, 5.388, 12.35], [5.684, 2.018, 9.608], [2.628, 7.058, 8.458], [5.298, 7.05, 7.699], [6.586, 6.3, 8.291], [7.702, 3.262, 14.023], [7.691, 7.498, 8.356], [8.692, 6.786, 10.601], [1.378, 5.684, 6.695], [0.999, 0.476, 12.45], [5.186, 8.727, 11.241], [9.574, 2.532, 9.942], [0.678, 0.209, 10.91], [4.754, 1.205, 6.182], [3.985, 2.627, 6.519], [6.017, 9.96, 10.61], [0.703, 9.609, 13.334], [5.816, 10.239, 8.152], [1.142, 0.468, 5.964], [1.823, 7.386, 13.771], [9.658, 3.0, 8.404], [4.198, 9.546, 12.246], [2.437, 2.69, 5.97], [5.103, 1.465, 12.75], [10.167, 6.987, 8.15], [7.189, 6.429, 11.141], [3.864, 3.784, 10.687], [4.295, 7.169, 14.671], [7.506, 3.908, 5.056], [1.558, 8.361, 10.457], [6.303, 0.527, 9.437], [3.308, 9.922, 7.274], [0.134, 1.818, 12.853], [5.055, 7.336, 6.112], [0.598, 9.508, 9.836], [9.061, 7.556, 9.21], [6.408, 5.805, 9.838], [7.606, 2.921, 11.467], [9.572, 8.998, 9.692], [2.857, 4.658, 11.618], [1.452, 8.335, 6.37], [1.031, 9.946, 8.37], [2.708, 7.32, 10.018], [3.516, 1.192, 10.52], [5.306, 8.948, 5.888], [2.393, 5.938, 10.786], [8.534, 0.644, 11.942], [5.923, 6.235, 5.246], [10.247, 4.506, 8.556], [1.723, 9.815, 6.949], [6.281, 4.722, 5.817], [6.855, 5.044, 7.307], [4.933, 3.802, 5.889], [8.547, 2.899, 7.225], [9.44, 5.187, 6.152], [0.447, 2.175, 7.819], [0.943, 2.064, 6.249], [4.836, 10.209, 6.846], [3.914, 0.68, 12.075], [8.451, 1.675, 10.735], [8.407, 2.485, 17.647], [1.055, 8.627, 20.139], [0.625, 6.398, 24.88], [0.62, 8.84, 24.942], [9.375, 2.452, 24.519], [2.371, 6.447, 22.922], [4.12, 6.397, 24.879], [2.372, 1.2, 22.938], [2.371, 7.693, 24.511], [1.674, 9.564, 17.17], [0.397, 8.438, 18.215], [9.371, 9.172, 23.129], [9.952, 6.109, 18.81], [5.874, 2.452, 24.52], [4.146, 10.473, 21.259], [5.847, 1.025, 20.894], [7.955, 9.713, 17.441], [2.225, 4.705, 20.425], [5.868, 6.451, 22.921], [7.378, 2.53, 21.067], [0.624, 5.035, 23.404], [2.372, 3.918, 23.122], [7.623, 8.84, 24.944], [0.622, 3.597, 24.938], [9.312, 3.89, 19.772], [9.372, 7.696, 24.512], [4.66, 2.581, 20.822], [2.446, 5.61, 15.683], [2.086, 10.042, 19.163], [4.056, 4.979, 21.203], [6.216, 3.204, 18.54], [9.281, 6.123, 20.731], [4.122, 10.286, 23.42], [0.96, 10.313, 21.336], [9.375, 6.448, 22.925], [9.036, 4.498, 17.891], [7.623, 10.288, 23.422], [5.874, 3.922, 23.125], [7.623, 1.155, 24.897], [2.373, 2.45, 24.52], [0.622, 10.287, 23.421], [9.376, 3.918, 23.12], [7.626, 5.034, 23.401], [0.626, 1.153, 24.896], [4.12, 8.838, 24.94], [9.36, 2.247, 20.91], [4.123, 1.152, 24.895], [7.518, 5.781, 17.517], [3.527, 1.618, 18.832], [3.844, 10.333, 17.091], [2.22, 4.68, 18.407], [5.873, 9.176, 23.132], [7.626, 3.597, 24.934], [5.873, 1.204, 22.938], [5.871, 7.694, 24.511], [1.906, 6.822, 19.765], [8.311, 9.568, 19.569], [7.395, 10.109, 21.225], [4.122, 5.034, 23.403], [2.371, 9.173, 23.129], [7.563, 5.236, 21.262], [9.373, 1.199, 22.939], [9.459, 0.702, 19.742], [7.62, 6.4, 24.875], [9.596, 8.21, 20.539], [2.482, 1.048, 20.643], [0.491, 5.255, 21.327], [7.379, 7.606, 19.258], [4.122, 3.595, 24.936], [4.459, 8.446, 16.152], [1.282, 6.392, 17.799], [5.868, 4.178, 20.566], [2.49, 0.896, 12.835], [0.475, 8.594, 15.606], [2.766, 7.862, 17.206], [1.944, 3.593, 16.298], [1.417, 8.742, 14.419], [5.646, 7.462, 17.426], [8.192, 0.266, 15.134], [2.651, 9.435, 15.033], [9.752, 4.139, 12.594], [6.503, 1.252, 16.71], [1.4, 2.765, 20.602], [6.555, 6.656, 18.367], [7.0, 2.019, 18.021], [0.123, 4.761, 16.804], [6.323, 7.675, 11.752], [3.367, 1.296, 17.359], [7.12, 1.279, 13.434], [6.835, 0.848, 19.04], [1.559, 3.653, 11.867], [5.701, 5.731, 19.219], [1.038, 3.57, 14.323], [3.872, 2.402, 16.467], [6.106, 9.563, 15.654], [7.28, 10.359, 16.249], [0.507, 3.323, 12.959], [1.808, 1.198, 16.994]]}, "structure_after_r2SCAN": {"cell_angstrom": [10.5, 10.5, 30.0], "elements": "O Si O Si O O Si Si O Si O Si O O O O Si O O O O Si Si O O O Si O O O O O Si O O O O Si O O O O Si O O Si Si Si O O O Si O O Si O O O O O O Si Si O O O O O Si Si Si Si O Hf O O Hf O O O Hf Hf O O O Hf O Hf O Hf O O Hf O O O O Hf O O O O O Hf Hf O O Hf Hf O O Hf Hf O Hf O O Hf O O O O O O O O Hf O Hf O Hf O O O O O O Hf O O O Hf Hf Hf O O O Y P O O O O O O P P O O P Y O O O O O O P P O", "tags": "00111000011111000101011110011001010101110110101111110011011000000000001111222222211212111121222212111111212122222222212111122221112212121111211111111111111111111111111111", "positions_angstrom": [[10.264, 2.8, 5.334], [2.263, 7.018, 6.878], [3.206, 5.171, 13.081], [8.022, 3.947, 12.628], [4.199, 7.871, 10.293], [3.798, 2.827, 8.123], [10.419, 5.594, 7.374], [8.931, 3.667, 5.842], [3.517, 6.931, 5.875], [2.871, 6.244, 14.284], [7.849, 0.876, 9.421], [4.132, 2.475, 9.708], [7.348, 5.377, 12.34], [5.677, 2.02, 9.608], [2.628, 7.058, 8.458], [5.298, 7.05, 7.699], [6.586, 6.3, 8.291], [7.669, 3.245, 13.995], [7.691, 7.498, 8.356], [8.679, 6.767, 10.596], [1.378, 5.684, 6.695], [0.965, 0.49, 12.405], [5.175, 8.733, 11.236], [9.563, 2.522, 9.935], [0.662, 0.243, 10.86], [4.754, 1.205, 6.182], [3.985, 2.627, 6.519], [6.004, 9.968, 10.612], [0.646, 9.602, 13.233], [5.816, 10.239, 8.152], [1.142, 0.468, 5.964], [1.709, 7.351, 13.679], [9.658, 3.0, 8.404], [4.169, 9.541, 12.227], [2.437, 2.69, 5.97], [5.072, 1.467, 12.722], [10.167, 6.987, 8.15], [7.172, 6.426, 11.138], [3.828, 3.762, 10.686], [4.164, 7.136, 14.63], [7.506, 3.908, 5.056], [1.572, 8.378, 10.456], [6.295, 0.529, 9.438], [3.308, 9.922, 7.274], [0.094, 1.826, 12.804], [5.055, 7.336, 6.112], [0.596, 9.506, 9.832], [9.06, 7.547, 9.214], [6.397, 5.801, 9.83], [7.576, 2.92, 11.428], [9.575, 8.985, 9.698], [2.804, 4.642, 11.592], [1.452, 8.335, 6.37], [1.031, 9.946, 8.37], [2.712, 7.328, 10.016], [3.51, 1.162, 10.489], [5.306, 8.948, 5.888], [2.391, 5.946, 10.77], [8.498, 0.64, 11.929], [5.923, 6.235, 5.246], [10.247, 4.506, 8.556], [1.723, 9.815, 6.949], [6.281, 4.722, 5.817], [6.855, 5.044, 7.307], [4.933, 3.802, 5.889], [8.547, 2.899, 7.225], [9.44, 5.187, 6.152], [0.447, 2.175, 7.819], [0.943, 2.064, 6.249], [4.836, 10.209, 6.846], [3.887, 0.673, 12.057], [8.43, 1.672, 10.724], [8.195, 2.407, 17.616], [0.859, 8.555, 20.066], [0.387, 6.31, 24.794], [0.382, 8.752, 24.855], [9.137, 2.364, 24.432], [2.133, 6.359, 22.835], [3.882, 6.309, 24.792], [2.134, 1.112, 22.851], [2.133, 7.605, 24.424], [1.477, 9.503, 17.104], [0.207, 8.349, 18.125], [9.133, 9.084, 23.042], [9.75, 6.029, 18.715], [5.636, 2.364, 24.433], [3.902, 10.394, 21.166], [5.61, 0.932, 20.82], [7.751, 9.61, 17.385], [1.993, 4.647, 20.365], [5.63, 6.363, 22.834], [7.153, 2.439, 20.979], [0.386, 4.947, 23.317], [2.134, 3.83, 23.036], [7.385, 8.752, 24.857], [0.384, 3.509, 24.851], [9.076, 3.842, 19.698], [9.134, 7.608, 24.425], [4.432, 2.485, 20.73], [2.281, 5.596, 15.63], [1.857, 9.979, 19.072], [3.83, 4.888, 21.121], [5.959, 3.102, 18.438], [9.039, 6.049, 20.646], [3.884, 10.198, 23.333], [0.738, 10.237, 21.25], [9.137, 6.36, 22.838], [8.858, 4.422, 17.801], [7.385, 10.2, 23.335], [5.636, 3.834, 23.038], [7.385, 1.067, 24.81], [2.135, 2.362, 24.433], [0.384, 10.199, 23.334], [9.138, 3.83, 23.034], [7.388, 4.946, 23.314], [0.388, 1.065, 24.81], [3.882, 8.75, 24.853], [9.13, 2.186, 20.836], [3.885, 1.064, 24.808], [7.302, 5.666, 17.456], [3.242, 1.587, 18.738], [3.678, 10.275, 17.054], [2.023, 4.612, 18.345], [5.635, 9.088, 23.046], [7.388, 3.509, 24.848], [5.635, 1.116, 22.851], [5.633, 7.606, 24.424], [1.7, 6.749, 19.697], [8.1, 9.484, 19.515], [7.156, 10.0, 21.145], [3.884, 4.946, 23.316], [2.133, 9.085, 23.042], [7.33, 5.147, 21.178], [9.135, 1.111, 22.852], [9.226, 0.624, 19.684], [7.382, 6.312, 24.788], [9.409, 8.142, 20.449], [2.25, 0.984, 20.566], [0.252, 5.189, 21.243], [7.209, 7.472, 19.212], [3.884, 3.507, 24.849], [4.293, 8.398, 16.126], [1.076, 6.331, 17.736], [5.64, 4.092, 20.484], [2.456, 0.904, 12.799], [0.32, 8.561, 15.477], [2.584, 7.816, 17.148], [1.823, 3.574, 16.271], [1.306, 8.707, 14.332], [5.478, 7.408, 17.381], [8.063, 0.176, 15.103], [2.533, 9.385, 14.961], [9.691, 4.143, 12.529], [6.337, 1.169, 16.622], [1.151, 2.699, 20.53], [6.358, 6.555, 18.31], [6.783, 1.935, 17.956], [-0.048, 4.688, 16.72], [6.315, 7.681, 11.737], [3.168, 1.232, 17.27], [7.08, 1.264, 13.434], [6.595, 0.755, 18.958], [1.481, 3.663, 11.783], [5.468, 5.65, 19.143], [0.979, 3.602, 14.25], [3.711, 2.321, 16.382], [5.943, 9.49, 15.567], [7.108, 10.271, 16.187], [0.449, 3.337, 12.897], [1.624, 1.12, 16.85]]}, "notes_on_the_results": {"note": "This is one small cell. Its step scatters from cell to cell by 0.6 to 1.2 V, depending on the layer, so only the mean of many is a prediction. A state's shares are as the DFT code divides it among the atoms, and another division would give other shares. In 26 of the 114 cells in the mean, cutting 3 bonds or fewer would part the two films. The other 88 have a mean shift of −0.44 ± 0.13 V."}, "run_times": ["melt and quench of 2 cells with the learned potential PET-MAD, 64 runs (170 atoms): 2,610 to 5,539 s each on 4 vCPUs (AMD EPYC, Intel Xeon).", "r²SCAN relaxation, 128 runs (170 atoms): 126 to 662 s each on 16 vCPUs (AMD EPYC, Intel Xeon).", "HSE06 single point, 3 runs (170 atoms): 481 to 887 s each on 16 vCPUs (AMD EPYC, Intel Xeon)."]}